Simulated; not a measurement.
{"reaction": "SiH3(OSiMe3) → SiH3 + OSiMe3", "what": "Loss of OSiMe3 from (trimethylsiloxy)silane as a radical, in the gas", "ligands": {"OSiMe3": "trimethylsiloxo"}, "about": "Each species is calculated as one uncharged molecule in vacuum, in its lowest form found, whatever its form in a real solid, liquid or vapour. Molecules are chosen to fill series, and some have never been made.", "series": ["Loss of OSiMe3 from MH3(OSiMe3) as a radical, in the gas", "Loss of X from SiH3X as a radical, in the gas", "Loss of OSiMe3 from Si(OSiMe3)Z3 as a radical, in the gas"], "method": {"program": "The DFT code, in Gaussian basis sets, with all electrons and scalar relativity (X2C).", "structures": "Shapes, conformers and spins were searched with the learned potential OrbMol-v2. The lowest few of each spin were then relaxed in PBE0-D3(BJ), which also gave the harmonic vibrations. That used x2c-TZVPPall on C and H, and the energies' basis on other atoms.", "energies": "Single points on those structures, each with a search for lower electronic states, in x2c-TZVPPall (quadruple zeta from K on) with added diffuse functions, and with no counterpoise correction. Open shells are unrestricted, and so is a singlet where that lowers it. Each species has the spin that is lowest in ωB97M-V, which is the main method. ωB97M(2) is a double hybrid.", "CCSD(T)": "On restricted Hartree–Fock orbitals, in x2c-TZVPPall, plus MP2's change on going to x2c-QZVPPall with added diffuse functions. Hf to Hg instead have cc-pwCVTZ-PP and cc-pwCVQZ-PP, with core potentials. The valence is correlated, with any shells just under it, and the rest is frozen. It isn't extrapolated to a complete basis.", "thermal_terms": "An ideal gas at 1 bar, of rigid rotors with PBE0-D3(BJ)'s unscaled harmonic vibrations. The entropy of modes under about 100 cm⁻¹ is damped by Grimme's formula. Only one conformer counts, so entropies and free energies of floppy molecules are rough. All the methods share these terms, and the spin–orbit shift.", "charges_and_bond_orders": "Intrinsic charges and spin populations come from the DFT code's own form of intrinsic atomic orbitals, and bond orders are Wiberg–Mayer indices in similar orbitals.", "spin_orbit_coupling": "Only degenerate radicals' first-order lowering is counted, from their PBE0 orbitals, or for a free atom from the DFT code's built-in PBE atom."}, "check_against_measurements": "This reaction counts as unchecked, as the check had too few cases like it. On 36 measured main-group bond enthalpies (nearly all to H, halogens or alkyls, and none of them to Ga or In), ωB97M-V is off by a mean of 10 kJ/mol (3.1%), and passes the marks that were set beforehand.", "check_of_the_search": "Of 139 random reactions that were searched again, with 2.5 times the effort and other random starts, 0 of 263 species and 2 of 32 saddles came out over 4 kJ/mol lower. The largest fall in a barrier was 41 kJ/mol (13%). The reaction enthalpies moved by a mean of 0.1 kJ/mol (0.04%). That leaves out 1 whose repeat hadn't ended.", "products_less_reactants": {"enthalpy_at_298_K_kJ_per_mol": {"ωB97M-V": 535.4, "PBE0-D3(BJ)": 508.5, "r²SCAN-D4": 500.9, "ωB97M(2)": 538.1, "CCSD(T)": 539.4}, "agreement": "The 5 values agree on its sign. They span 38 kJ/mol, or 7% of ωB97M-V's.", "its_parts_kJ_per_mol": {"ωB97M-V electronic energy": 550.4, "spin–orbit shift": -0.7, "PBE0-D3(BJ) zero-point energy": -18.1, "heating to 298 K": 3.8}, "PBE0-D3(BJ)_entropy_at_298_K_J_per_mol_K": 159, "ωB97M-V_Gibbs_energy_at_1_bar_kJ_per_mol": {"298 K": 488, "500 K": 453, "700 K": 418}, "D3(BJ)_dispersion's_part_of_PBE0's_value_kJ_per_mol": 9.3}, "the_broken_bond_in_PBE0-D3(BJ)": {"ligand": "OSiMe3", "distances_Å": {"Si–O": 1.627}, "bond_order": 0.8, "relaxed_force_constant_N_per_m": 489, "ligand's_intrinsic_charge_e": -0.45, "ligand's_Bader_charge_e": -0.83, "electronic_energy_to_part_the_unrelaxed_fragments_kJ_per_mol": 527, "their_relaxation_afterwards_kJ_per_mol": {"the rest": -1, "the ligand": -3}}, "ceilings_on_the_rate": {"method": "A rough ceiling, as no path was searched: the equilibrium constant, times the rate at which the two products would rejoin if every collision of hard spheres 5 Å across did so, and at most kT/h. A barrier to rejoining, a change of spin or the need to line up makes the real rate lower, perhaps by powers of ten. It's the forward rate alone, in the high-pressure limit, so a small molecule at a reactor's pressure can be far slower, and a surface far faster. The rates aren't checked against measurements, and an error of 10 kJ/mol changes one 8-fold at 300 °C. The methods share their entropies, whose error can be tenfold too, and isn't in the spread.", "200 °C": {"log10_of_the_rate_per_s": {"ωB97M-V": -40.7, "PBE0-D3(BJ)": -37.7, "r²SCAN-D4": -36.9, "ωB97M(2)": -41.0, "CCSD(T)": -41.1}, "spread_across_methods_in_powers_of_ten": 4.2, "in_ωB97M-V": {"set_by": "the products' parting", "ΔH_kJ_per_mol": 535, "log10_of_the_prefactor_of_exp(−ΔH/RT)_per_s": 18.4}}, "300 °C": {"log10_of_the_rate_per_s": {"ωB97M-V": -30.3, "PBE0-D3(BJ)": -27.8, "r²SCAN-D4": -27.2, "ωB97M(2)": -30.5, "CCSD(T)": -30.7}, "spread_across_methods_in_powers_of_ten": 3.5, "in_ωB97M-V": {"set_by": "the products' parting", "ΔH_kJ_per_mol": 535, "log10_of_the_prefactor_of_exp(−ΔH/RT)_per_s": 18.4}}, "400 °C": {"log10_of_the_rate_per_s": {"ωB97M-V": -23.0, "PBE0-D3(BJ)": -20.9, "r²SCAN-D4": -20.3, "ωB97M(2)": -23.2, "CCSD(T)": -23.3}, "spread_across_methods_in_powers_of_ten": 3.0, "in_ωB97M-V": {"set_by": "the products' parting", "ΔH_kJ_per_mol": 534, "log10_of_the_prefactor_of_exp(−ΔH/RT)_per_s": 18.4}}}, "species": [{"species": "SiH3(OSiMe3)", "name": "(trimethylsiloxy)silane", "formula": "C3H12OSi2", "spin": "singlet", "starts_relaxed": {"by the learned potential": 24, "by DFT, until clearly higher": 3}, "in_PBE0-D3(BJ)": {"bonds_to_the_centre": [{"ligand": "H", "count": 3, "distances_Å": {"Si–H": 1.488}, "bond_order": 0.92, "relaxed_force_constant_N_per_m": 277, "ligand's_intrinsic_charge_e": -0.16}, {"ligand": "OSiMe3", "count": 1, "distances_Å": {"Si–O": 1.627}, "bond_order": 0.8, "relaxed_force_constant_N_per_m": 489, "ligand's_intrinsic_charge_e": -0.45}], "angles_degrees": {"H–Si–H": [108, 109], "H–Si–O": [109, 111]}, "centre's_charge_e": {"intrinsic": 0.91, "Bader": 2.88}, "dipole_moment_D": 1.06, "highest_filled_level_eV": -8.12, "orbital_gap_eV": 7.81, "zero_point_energy_kJ_per_mol": 368.9, "entropy_at_298_K_J_per_mol_K": 426, "strongest_harmonic_infrared_bands_[cm⁻¹,km/mol]": [[864, 397], [955, 137], [985, 297], [1091, 461], [2202, 234]], "atoms_Å": "Si 0.000 0.000 0.000; H 0.672 0.455 -1.247; H -1.087 -0.945 -0.374; H -0.591 1.172 0.690; C 2.973 -1.831 2.760; Si 2.118 -1.982 1.113; C 3.345 -1.872 -0.289; C 1.152 -3.575 1.005; O 1.066 -0.713 1.002; H 2.250 -1.866 3.577; H 3.688 -2.645 2.906; H 3.517 -0.887 2.831; H 2.846 -1.933 -1.259; H 4.071 -2.687 -0.237; H 3.896 -0.929 -0.255; H 0.411 -3.638 1.805; H 0.623 -3.653 0.052; H 1.813 -4.440 1.091"}}, {"species": "SiH3", "name": "silyl radical", "formula": "H3Si", "spin": "doublet", "⟨S²⟩_in_ωB97M-V": 0.751, "starts_relaxed": {"by the learned potential": 16, "by DFT, until clearly higher": 3}, "in_PBE0-D3(BJ)": {"bonds_to_the_centre": [{"ligand": "H", "count": 3, "distances_Å": {"Si–H": 1.485}, "bond_order": 0.98, "relaxed_force_constant_N_per_m": 282, "ligand's_intrinsic_charge_e": -0.1}], "angles_degrees": {"H–Si–H": [111]}, "centre's_charge_e": {"intrinsic": 0.3, "Bader": 2.0}, "centre's_intrinsic_spin_population": 1.01, "dipole_moment_D": 0.01, "highest_filled_level_eV": -6.4, "orbital_gap_eV": 3.84, "zero_point_energy_kJ_per_mol": 55.4, "entropy_at_298_K_J_per_mol_K": 217, "strongest_harmonic_infrared_bands_[cm⁻¹,km/mol]": [[746, 54], [925, 114], [2195, 7], [2235, 209]], "atoms_Å": "Si 0.000 0.000 0.000; H 1.078 -0.775 -0.666; H 0.330 1.447 0.047; H -0.283 -0.531 1.358"}}, {"species": "OSiMe3", "name": "trimethylsiloxyl radical", "formula": "C3H9OSi", "smiles": "C[Si](C)(C)[O]", "spin": "doublet", "⟨S²⟩_in_ωB97M-V": 0.754}], "run_times": ["search over shapes, conformers and spins, with the learned potential OrbMol-v2, 3 runs (4 to 18 atoms): 11 to 38 s each on 4 vCPUs (AMD EPYC).", "PBE0-D3(BJ) relaxations and vibrations, in the DFT code (18 atoms): 88 s on 8 vCPUs (AMD EPYC).", "single points in four functionals, with PBE0's charges and bond orders, in the DFT code (18 atoms): 54 s on 8 vCPUs (AMD EPYC).", "PBE0-D3(BJ) relaxations and vibrations, in the DFT code, 2 runs (4 to 14 atoms): 10 to 65 s each on 4 vCPUs (AMD EPYC).", "single points in four functionals, with PBE0's charges and bond orders, in the DFT code, 2 runs (4 to 14 atoms): 11 to 90 s each on 4 vCPUs (AMD EPYC).", "CCSD(T) in a triple-zeta basis, and MP2 in a quadruple-zeta one, in the DFT code, 2 runs (14 to 18 atoms): 172 to 185 s each on 16 vCPUs (AMD EPYC).", "CCSD(T) in a triple-zeta basis, and MP2 in a quadruple-zeta one, in the DFT code (4 atoms): 4 s on 4 vCPUs (AMD EPYC).", "PBE0-D3(BJ) single points of the two unrelaxed fragments, in the DFT code (14 atoms): 16 s on 4 vCPUs (AMD EPYC)."]}